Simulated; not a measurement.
{"formula": "Ba5AuO", "space_group": "C2/c", "property": "Mössbauer parameters", "of": {"nucleus": "197Au"}, "method": {"name": "r²SCAN", "program": "dft", "known_error": "Those of linear gold(I) were 11 to 38% too small, and those of square-planar gold(III) up to 1.9 mm/s off, most of all where the measured one is near zero. These runs use the DFT code's usual PAW data, as the ground state did."}, "notes": ["The hyperfine field rests on the calculated magnetic order, leaves out its orbital and dipolar parts, which can be as large, and isn't given as a value. It has hardly been tested at this nucleus, and may be several times off.", "Spin–orbit coupling is left out, which can move the gradients at and beside Au. In our tests it moved some heavy elements' by next to nothing, and Bi's in Bi₂Se₃ by over half.", "The gradients are those of the magnetic state, whose order, uneven filling of the orbitals or slight distortion can give a site a gradient or an asymmetry that the structure's symmetry forbids.", "Where the asymmetry is near 1, the signs and Vzz's axis say little.", "The line was fitted to shifts from −1.47 to +2.45 mm/s, so one outside that range may be further off."], "caution": "The crystal's structure or ground state is in some doubt; see the notes after the results.", "structure": {"cell": {"a": 12.233, "b": 11.428, "c": 12.099, "beta": 119.88}, "sites": [["Ba", "4e", 0, 0.6651, 0.25], ["Ba", "8f", 0.1012, 0.2867, 0.1615], ["Ba", "8f", 0.1637, 0.0338, 0.4314], ["Au", "4c", 0.25, 0.25, 0], ["O", "4e", 0, 0.1515, 0.25]], "relaxed_in": "r²SCAN", "starting_structure": "a calculated one from the Alexandria database"}, "values": {"sites": {"Au": {"isomer_shift_mm_per_s": null, "quadrupole_splitting_mm_per_s": 1.75, "Vzz_1e21_V_per_m2": 14.7, "asymmetry": 0.89, "Vzz_axis": "at 33° to its shortest bond (to Ba)", "contact_hyperfine_field_T": null}}}, "ground_state": {"method": "r²SCAN", "program": "dft", "energy_above_hull_meV_per_atom": null, "magnetic_order": "ferromagnetic", "kind_of_order_is_decided_in_this_method": false}, "notes_on_the_results": {"notes": ["The parameters are for atoms at rest. Velocities are for the γ ray of 77.3 keV. The splitting has the sign of eQVzz, for the ground level's tabulated quadrupole moment Q of +547 mb (Stone, IAEA, INDC(NDS)-0833, 2021).", "At Au the isomer shift comes out as +8.62 mm/s.", "At Au the calculation gives a contact hyperfine field of +40.1 T, counted as positive along the crystal's net spin moment.", "The isomer shift is against a source in Pt, from the density at the nucleus by a straight line that is fitted to the measured shifts of 12 sites. It misses those by nearly a fifth of their range, so the shift isn't given as a value.", "The remaining notes are on the crystal's structure and ground state.", "The magnetic order is undecided, since no order with opposed spins was tried. DFT often gives a metal weak moments that the real one lacks, so this one's may not be real.", "We don't give the energy above the hull, which is in doubt."]}, "run_times": {"this_property": ["r²SCAN single point with electric field gradients (14 atoms, 256 k-points, spin-polarised): 5.3 min on 16 vCPUs (Intel Xeon).", "r²SCAN single point with electric field gradients on a coarser k-mesh as a check (14 atoms, 128 k-points, spin-polarised): 3.3 min on 16 vCPUs (Intel Xeon).", "Together these used 2.3 vCPU-hours."]}}